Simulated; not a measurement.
{"property": "migration barrier, by several methods", "host": "MgO", "host_structure": "rock-salt", "defect": "interstitial N", "charge": -1, "unpaired_electrons": 0, "definition": "The highest point of the lowest path that was found on which the guest can travel without end in at least one direction, counted from the defect's lowest form (a form is a relaxed local minimum), at a fixed charge and spin. As for diffusion in equilibrium, the path needn't pass through that form, though a guest that starts there has to get out of it first. The guest may take a host atom's site while that atom stays beside it (within 3.3 Å for the lowest form, unless the path has a lower one, and about 4.7 Å on the way, or 0.3 Å more in the larger cell). It leaves out the energy to form the defect, and any trapping at others. That path is r²SCAN's, for travel in all three dimensions. A rough first look in r²SCAN tried the charges +3, +1, −1 and −3. This one was taken as the lowest of those over part of the gap. It needn't be the stable one at a given Fermi level.", "in_every_method": "The structures are r²SCAN's, in fixed supercells on the host's r²SCAN lattice, and the other methods' values are at those. A method shares the doubts of those that it builds on. There is no zero-point, thermal or spin–orbit term, and the two functionals have no added dispersion term. The values are for supercells with no spin polarisation, and a state with opposite moments on two parts of the defect can be lower. A charged cell has a uniform background, and no correction, which would nearly cancel in a barrier.", "check_against_measurements": "The only measured barriers of interstitials in oxides were of H, Li and He in TiO₂, SnO₂ and In₂O₃. The methods agreed far better with each other than with those. The search can miss a lower form or path, which no later method would mend, and a measured barrier can include trapping or be along a harder direction.", "methods": [{"method": "r²SCAN", "program": "dft", "how": "Plane-wave PAW DFT, on the host's r²SCAN lattice, with the supercell fixed and all atoms free. Forms were relaxed from many starts and joined by climbing-image elastic bands, in r²SCAN at 420 eV, in 128 sites with one mean-value k-point. The search then went on from its low forms and hops in 250 sites with the Γ point. In all it took 152 relaxations and 124 bands in r²SCAN. r²SCAN's barrier is from single points on the deciding structures, at 520 eV with one mean-value k-point. Those runs were made earlier, and aren't among the times below.", "known_error": "It missed 5 measured barriers in oxides by 0.42 eV on average (at worst 1.16 too low).", "barrier_eV": 1.26}, {"method": "HSE06", "program": "dft", "how": "r²SCAN's value, plus the change from r²SCAN to HSE06 in self-consistent single points, in 128 sites at 520 eV with one mean-value k-point.", "known_error": "It missed 5 measured barriers in oxides by 0.44 eV on average (at worst 1.17 too low).", "barrier_eV": 1.42}, {"method": "RPA+ on r²SCAN's orbitals", "program": "dft", "how": "r²SCAN's value, plus the change from r²SCAN to exact exchange with random-phase correlation and a local short-range correction, evaluated once on r²SCAN's orbitals. That is for the whole cell of 128 sites at 500 eV, without the cores' correlation, at the one k-point (½, ½, 0).", "known_error": "It missed 5 measured barriers in oxides by 0.47 eV on average (at worst 1.16 too low). Another k-point moved its change by up to 0.24 eV in a test with a small gap, and by 0.03 or less in four others.", "barrier_eV": 1.27, "each_run_with_its_scf": ["40.0 minutes on 32 vCPUs, with 34 GiB", "45.4 minutes on 32 vCPUs, with 33 GiB"]}, {"method": "RPA+ on HSE06's orbitals", "program": "dft", "how": "HSE06's value, plus the change from HSE06 to exact exchange with random-phase correlation and a local short-range correction, evaluated once on HSE06's orbitals. That is for the whole cell of 128 sites at 500 eV, without the cores' correlation, at the one k-point (½, ½, 0).", "known_error": "It missed 5 measured barriers in oxides by 0.47 eV on average (at worst 1.16 too low). Other k-points moved its change by up to 0.05 eV in five hops in Si and Ge.", "barrier_eV": 1.28, "each_run_with_its_scf": ["54.0 minutes on 60 vCPUs, with 47 GiB", "56.6 minutes on 60 vCPUs, with 47 GiB"]}, {"method": "CCSD(T) embedded in RPA+", "program": "dft", "how": "The value in RPA+ on HSE06's orbitals, plus the change when coupled cluster with singles, doubles and perturbative triples replaces it for 54 electrons on and around 1 N, 2 O and 4 Mg, in the same cell and at the same k-point. It keeps about 8 to 11 virtual natural orbitals for each occupied one, with an MP2 correction for more. The rest of the crystal stays in RPA+.", "known_error": "It missed 5 measured barriers in oxides by 0.46 eV on average (at worst 1.13 too low). A larger region or more virtual orbitals moved it by up to 0.03 eV in five simple closed-shell hops.", "barrier_eV": 1.35, "each_run_with_its_scf_and_rpa": ["96.9 minutes on 60 vCPUs, with 47 GiB", "97.5 minutes on 60 vCPUs, with 47 GiB"]}], "warnings_in_those_runs": {"correlation_precision": "With these settings, the correlated method runs partly below double precision."}, "structures": {"about": "r²SCAN's places in the smaller cell, in Å, of the atoms near the change, at the minimum and then at the saddle, where like atoms are paired by nearness. The saddle needn't lie beside the minimum, so the arrows needn't show a single hop, and an atom's periodic image may be nearer to the guest than the place that is shown. A star marks CCSD(T)'s region.", "unit_cell_ang": [[4.204, 0.0, 0.0], [0.0, 4.204, 0.0], [0.0, 0.0, 4.204]], "supercell_ang": [[0.0, 8.409, 8.409], [8.409, 0.0, 8.409], [8.409, 8.409, 0.0]], "atoms": ["N* 0.00 0.00 0.00 → 0.00 -0.65 -0.65", "O* -0.01 1.03 1.03 → 0.00 0.69 0.69", "Mg* 0.00 -1.86 0.40 → 0.00 -1.96 0.66", "Mg* 0.00 0.40 -1.86 → 0.00 0.66 -1.96", "O* 0.00 -1.79 -1.79 → 0.00 -2.00 -1.99", "Mg* 1.97 0.39 0.39 → 1.94 0.34 0.34", "Mg* -1.98 0.39 0.39 → -1.94 0.34 0.34", "Mg -2.08 -1.69 -1.69 → -1.94 -1.64 -1.64", "Mg 2.07 -1.69 -1.69 → 1.94 -1.64 -1.64", "O 2.15 0.41 -1.79 → 2.16 0.49 -1.79", "O -2.16 0.41 -1.79 → -2.17 0.49 -1.79", "O -2.16 -1.79 0.41 → -2.17 -1.79 0.49", "O 2.15 -1.79 0.41 → 2.16 -1.79 0.49", "Mg 0.00 0.34 2.72 → 0.00 0.42 2.59", "Mg 0.00 2.72 0.34 → 0.00 2.59 0.42", "O 0.00 -1.74 2.54 → 0.00 -1.74 2.59", "O 0.00 2.54 -1.74 → 0.00 2.59 -1.74"]}, "run_times": ["r²SCAN single point, in the DFT code, 2 runs (129 atoms): 12 to 13 s each on 16 vCPUs (AMD EPYC).", "HSE06 single point, in the DFT code, 2 runs (129 atoms): 64 to 78 s each on 16 vCPUs (AMD EPYC).", "RPA+ single point on r²SCAN's orbitals, in the DFT code, 2 runs (129 atoms): 2,403 to 2,728 s each on 32 vCPUs (AMD EPYC).", "RPA+ single point on HSE06's orbitals, in the DFT code, 2 runs (129 atoms): 3,242 to 3,399 s each on 60 vCPUs (Intel Xeon).", "CCSD(T) within RPA+ single point on HSE06's orbitals, in the DFT code, 2 runs (129 atoms): 5,816 to 5,850 s each on 60 vCPUs (Intel Xeon)."]}